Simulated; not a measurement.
{"formula": "Pd14AgAl", "space_group": "Amm2", "property": "plasma frequency and Fermi velocity", "method": {"name": "r²SCAN", "program": "The DFT code and BoltzTraP2 26.3.1", "known_error": "In our tests on 28 metals, its plasma frequencies missed the measured ones by 13% in the median and were mostly too high, most of all in the magnets Fe and FeSn, at 1.7 and 2.6 times the measured."}, "notes": ["BoltzTraP2 interpolated the bands from 14677 irreducible k-points. The sums over the Fermi surface are at 300 K, without spin–orbit coupling. The plasma frequency is Drude's, unscreened. All electrons are taken to have one mean free path λ, which isn't calculated. Correlations that make electrons heavier are left out.", "These are the figures of the magnetic order that is given, and can change much with that order."], "caution": "The crystal's structure or ground state is in some doubt; see the notes after the results.", "values": {"plasma_frequency_eV": 4.16, "rms_fermi_velocity_1e5_m_per_s": 3.03, "resistivity_times_mean_free_path_1e-16_ohm_m2": 10.6, "lowest_plasma_frequency_eV": 3.17, "highest_plasma_frequency_eV": 4.77, "resistivity_times_mean_free_path_along_best_axis_1e-16_ohm_m2": 8.28, "resistivity_times_mean_free_path_along_worst_axis_1e-16_ohm_m2": 16.2, "spin_polarisation_of_current_percent": 11}, "structure": {"cell": {"a": 9.049, "b": 5.555, "c": 9.538}, "sites": [["Pd", "2a", 0, 0, 0], ["Pd", "2a", 0, 0, 0.4997], ["Pd", "4c", 0.2473, 0, 0.6669], ["Pd", "4c", 0.2556, 0, 0.1689], ["Pd", "4d", 0, 0.2489, 0.2502], ["Pd", "4e", 0.5, 0.2478, 0.5849], ["Pd", "8f", 0.2542, 0.2461, 0.4165], ["Ag", "2b", 0.5, 0, 0.8336], ["Al", "2b", 0.5, 0, 0.336]], "relaxed_in": "r²SCAN", "starting_structure": "a calculated one from the Alexandria database"}, "ground_state": {"method": "r²SCAN", "program": "dft", "energy_above_hull_meV_per_atom": 42, "magnetic_order": "ferromagnetic", "kind_of_order_is_decided_in_this_method": false}, "notes_on_the_results": {"notes": ["The plasma frequency is 4.77 eV along b, 4.39 along c and 3.17 along a, with a root mean square of 4.16.", "The resistivity times λ is 8.28 × 10⁻¹⁶ Ω m² along b, 9.99 along c and 16.2 along a, with a harmonic mean of 10.6.", "The mean plasma frequency is 3.10 eV for the majority spin and 2.78 eV for the minority spin, which add in squares. In these sums the two spins have 0.19 and 0.89 states per eV and atom, with root-mean-square velocities of 5.36 and 2.23 × 10⁵ m/s. With one relaxation time, the current's spin polarisation is 11%, in favour of the majority spin.", "The remaining notes are on the crystal's structure and ground state.", "The magnetic order is undecided, since the lowest states are too close to rank with confidence. DFT often gives a metal weak moments that the real one lacks, so this one's may not be real."]}, "run_times": {"this_property": ["r²SCAN single point with band energies, 113 runs (16 atoms, 960 k-points, spin-polarised): from 89 s (bands at 246 k-points) to 8.2 min (bands at 267 k-points) on 16 vCPUs, summing to 7.9 h.", "BoltzTraP2, band interpolation and Boltzmann transport, 5 runs (16 atoms): from 14 s (42 bands, 72 irreducible k-points) to 95 s (42 bands, 2,712 irreducible k-points) on 4 vCPUs (AMD EPYC), summing to 3.2 min.", "BoltzTraP2, band interpolation and Boltzmann transport, 2 runs (16 atoms, 42 bands): 3.3 min (7,168 irreducible k-points) and 15 min (14,677 irreducible k-points) on 32 vCPUs (Intel Xeon).", "Together these used 137 vCPU-hours."]}}